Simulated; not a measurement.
{"formula": "ScSi", "space_group": "Cmcm", "property": "relaxed structure and ground state", "method": {"name": "PBE0", "program": "dft", "in_general": "The crystal is relaxed with density functional theory in a plane-wave PAW code, using PBE0, a hybrid functional with a quarter of exact exchange, with spin. DFT starts from a learned potential's guess (PET-MAD or PET-OMat) where that lies near the starting structure, and from the starting structure too where the guess goes far. A few collinear magnetic orders are tried wherever a moment survives, and the relaxation keeps the starting symmetry unless such an order lowers it. All this is at 0 K, for perfectly ordered crystals, without zero-point energy, spin–orbit coupling, a Hubbard U or long-range dispersion forces. Here r²SCAN relaxes each crystal first and searches its magnetic orders. PBE0 then relaxes it again on a coarser k-mesh, and its energy is corrected to the usual mesh by the change that r²SCAN shows between the two. In HSE06, where we tested it, that leaves an error of about 2 meV per atom in an insulator, and up to 20 in a metal. Where both functionals give a crystal no moments and a gap of over 0.15 eV, and r²SCAN shows that the coarser mesh displaces its structure, that is corrected in the same way."}, "notes": ["PBE0 began from r²SCAN's result, and ran on a coarser k-mesh. Its energy is corrected to the usual mesh by the change that r²SCAN shows between the two, which in a metal leaves it uncertain by 5 to 20 meV per atom."], "values": {"volume_Å3_per_atom": 17.92, "density_g_per_cm3": 3.38, "formation_energy_eV_per_atom": -0.862, "band_gap_eV": 0.0, "magnetic_order": "none"}, "structure": {"cell": {"a": 3.986, "b": 9.866, "c": 3.646}, "sites": [["Sc", "4c", 0, 0.1385, 0.25], ["Si", "4c", 0, 0.4181, 0.25]], "relaxed_in": "PBE0", "starting_structure": "a calculated one from the Materials Project", "before_relaxation": {"space_group": "Cmcm", "cell": {"a": 3.994, "b": 9.907, "c": 3.667}, "sites": [["Sc", "4c", 0, 0.1392, 0.25], ["Si", "4c", 0, 0.4194, 0.25]]}}, "notes_on_the_results": {"notes": ["Relaxed ScSi: space group Cmcm, 4 atoms in the primitive cell, 17.92 Å³ per atom, 3.38 g/cm³", "Neighbours: Sc has 7 Si (5 at 2.76 and 2 at 2.95 Å) and 8 Sc (2 at 3.29, 4 at 3.48 and 2 at 3.65 Å). Si has 2 Si at 2.44 Å (97° apart) and 7 Sc (5 at 2.76 and 2 at 2.95 Å).", "Formation energy: −0.862 eV per atom, from hcp Sc (space group P6_3/mmc, ferromagnetic in the lowest state that our search found in PBE0, unlike the real metal) and Si (space group Fd-3m).", "Magnetism: no moments. No lower state with moments came from a search in r²SCAN.", "r²SCAN had relaxed the crystal to 18.08 Å³ per atom.", "Band gap (PBE0): none, so it is a metal."]}, "run_times": {"this_calculation": ["r²SCAN single point, 14 runs: from 4 s (4 atoms, 144 k-points, spin-polarised) to 20 s (8 atoms, 270 k-points, spin-polarised, light settings) on 4 vCPUs, summing to 1.9 min.", "r²SCAN relaxation, 2 runs (4 atoms): 7 s (480 k-points, 6 steps) and 33 s (2,880 k-points, 5 steps) on 4 vCPUs (Intel Xeon).", "PBE0 relaxation (4 atoms, 384 k-points, 6 steps): 4.3 min on 16 vCPUs (AMD EPYC).", "Together these used 80 vCPU-minutes."]}}